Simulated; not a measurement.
{"formula": "SrAgGe3", "space_group": "I4mm", "property": "relaxed structure and formation energy", "method": {"name": "r²SCAN", "program": "dft", "known_error": "On alloys and other crystals with few anions or none in our tests, it missed measured formation enthalpies by 0.05 eV per atom and volumes by 1.5% on average. Its competing phases and elements may have used any of our builds. Put on one zero, their energies agreed within 0.13 meV per atom in nine of ten, but about one magnetic run in fifty ended in another state."}, "notes": ["A learned potential took the relaxation's first steps, and DFT finished it. No distortion of lower symmetry was looked for, except any that an order of spins or orbitals brings, so the crystal may be unstable against one.", "The hull is built from a list of measured and predicted phases of these elements, in the same method. Most of those were relaxed by a learned potential and then loosely by DFT, which in a few left the potential's cell as it was.", "In our tests the cohesive energies of 22 transition metals missed by 0.4 eV per atom on average, and a compound carries its elements' errors in proportion.", "The states at the Fermi level are averaged over about 0.1 eV.", "A label such as Ge1 counts that element's sites, in the structure's order.", "The formation energy is relative to fcc Sr (ferromagnetic in r²SCAN, unlike the real metal; the moments lower that metal by about 8 meV per Sr atom), fcc Ag and diamond Ge.", "Our list of phases has no other structure of this formula, so none was compared."], "values": {"formation_energy_eV_per_atom": -0.276, "energy_above_hull_meV_per_atom": 85, "cohesive_energy_eV_per_atom": 3.54, "band_gap_eV": 0.0, "states_at_fermi_level_per_eV_per_atom": 0.27, "unenhanced_sommerfeld_coefficient_mJ_per_K2_per_mol_of_atoms": 0.63, "density_g_per_cm3": 6.25, "volume_Å3_per_atom": 21.98, "magnetic_order": "none", "dimensions_of_bonding": 3, "is_polar": true, "nearest_neighbours_Å": {"Ag–Ge": 2.58, "Sr–Ge": 3.43}, "neighbours": {"Sr": "12 Ge (4 at 3.43, 4 at 3.47 and 4 at 3.51 Å) and 4 Ag at 3.52 Å [1 more Ge at 4.00 Å]", "Ag": "5 Ge (1 at 2.58 and 4 at 2.63 Å) and 4 Sr at 3.52 Å", "Ge1": "1 Ag at 2.58 Å, 4 Ge at 2.66 Å and 4 Sr at 3.47 Å [1 more Sr at 4.00 Å]", "Ge2": "2 Ag at 2.63 Å, 2 Ge at 2.66 Å and 4 Sr (2 at 3.43 and 2 at 3.51 Å) [4 more Ge at 3.25 Å]"}, "lowest_mixture_of_other_formulas": [{"formula": "Sr2AgGe3", "space_group": "Fmmm", "share_of_atoms": 0.4, "formation_energy_eV_per_atom": -0.6, "structure_is_from": "OQMD"}, {"formula": "SrAg2Ge2", "space_group": "I4/mmm", "share_of_atoms": 0.333, "formation_energy_eV_per_atom": -0.362, "structure_is_from": "the Materials Project"}, {"formula": "Ge", "share_of_atoms": 0.267}], "energy_above_that_mixture_meV_per_atom": 85}, "structure": {"cell": {"a": 4.594, "c": 10.414}, "sites": [["Sr", "2a", 0, 0, 0], ["Ag", "2a", 0, 0, 0.3686], ["Ge", "2a", 0, 0, 0.6162], ["Ge", "4b", 0, 0.5, 0.2448]], "relaxed_in": "r²SCAN", "before_relaxation": {"source": "a guess, made by putting other elements into a known structure and scaling its cell", "space_group": "I4mm", "cell": {"a": 4.652, "c": 10.511}, "sites": [["Sr", "2a", 0, 0, 0], ["Ag", "2a", 0, 0, 0.3633], ["Ge", "2a", 0, 0, 0.6154], ["Ge", "4b", 0, 0.5, 0.2441]]}}, "notes_on_the_results": {"notes": ["No moments survive from a start with parallel spins."]}, "run_times": {"relaxation_and_ground_state": ["The learned potential PET-MAD, first guess at the structure, which DFT may not use (5 atoms): 8 s on 4 vCPUs (AMD EPYC).", "r²SCAN single point, 4 runs (5 atoms): from 5 s (288 k-points, light settings) to 9 s (288 k-points, spin-polarised, light settings) on 4 vCPUs, summing to 29 s.", "r²SCAN relaxation (5 atoms, 400 k-points, 5 steps): 11 s on 4 vCPUs (AMD EPYC).", "r²SCAN relaxation (5 atoms, 864 k-points, 5 steps): 11 s on 16 vCPUs (Intel Xeon).", "r²SCAN single point with band energies (5 atoms, 400 k-points, bands at 199 k-points): 19 s on 4 vCPUs (AMD EPYC).", "Together these used 7.4 vCPU-minutes."]}}